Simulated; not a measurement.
{"formula": "MnCr2S4", "space_group": "Fd-3m", "property": "the elastic constants, and the bulk, shear and Young's moduli, in a hybrid", "method": {"name": "small strains in a hybrid, starting from the crystal as relaxed in r²SCAN0", "program": "dft", "run_in": "r²SCAN0", "as_run": ["The DFT code strained the relaxed crystal in r²SCAN0. Its stresses aren't corrected for its coarse k-mesh, since we make no such correction for a magnetic insulator."], "in_general": "The crystal is strained slightly along each independent direction, in the hybrid that relaxed it and its own magnetic order. Each cell's atoms are relaxed on a coarse k-mesh, and r²SCAN's change of stress on a fine one corrects for that, except in a magnetic or correlated insulator, or where a strain nearly closes r²SCAN's gap. The moduli are Hill's means at 0 K. The DFT code relaxes the crystal and each strained cell's atoms, and gives the stresses. Our own scripts combine them and fit the constants."}, "notes": ["The DFT code strained the relaxed crystal in r²SCAN0. Its stresses aren't corrected for its coarse k-mesh, since we make no such correction for a magnetic insulator."], "values": {"bulk_modulus_in_GPa": 94, "shear_modulus_in_GPa": 39, "Young's_modulus_in_GPa": 102}, "structure": {"origin_choice": 2, "cell": {"a": 10.159}, "sites": [["Mn", "8a", 0.125, 0.125, 0.125], ["Cr", "16d", 0.5, 0.5, 0.5], ["S", "32e", 0.262, 0.262, 0.262]], "relaxed_in": "r²SCAN0", "starting_structure": "a measured one from the Crystallography Open Database"}, "notes_on_the_results": {"notes": ["Elastic constants in GPa (atoms relaxed under strains of about 1%): C₁₁ = 129, C₁₂ = 76.0, C₄₄ = 49.9.", "A polycrystal, by Hill's mean: bulk modulus 93.8 GPa, shear modulus 38.8 GPa, Young's modulus 102 GPa, Poisson's ratio 0.32."]}, "run_times": {"this_calculation": ["r²SCAN0 relaxation in a fixed cell for the elastic constants, 3 runs (14 atoms, 3×3×3 k-mesh, spin-polarised): from 18 s (1 step) to 69 s (3 steps) on 16 vCPUs, summing to 2.5 min."]}}